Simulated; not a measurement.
{"formula": "Ba2MnPuS5", "space_group": "Cmc2_1", "property": "magnetic ordering temperature, exchange couplings and magnons", "method": {"name": "r²SCAN+rVV10 fit to collinear orders' energies, with a classical Monte Carlo", "program": "The DFT code and UppASD 6.0.2", "known_error": "On insulators in our tests, it came within a quarter of the measured ordering temperature for 8 of 17, and was mostly too high."}, "notes": ["These values belong to the calculated collinear order, which may well not be the real one, and another order would have others.", "The couplings are from the energies of collinear orders, with the relaxed crystal held. 16 runs were made, in cells of up to 36 atoms. The k-meshes have 24 to 81 points. The order's distortion, which is averaged out of the structure, is left out of these runs too. It lowers the calculated order, so the model can understate that order's stability and its ordering temperature.", "The Curie–Weiss temperature is much rougher than an ordering temperature, and can have the wrong sign where couplings compete.", "For Cr, Mn, Fe and Ni, r²SCAN's couplings are about 1.2 to 2.2 times too strong (judging by Alaei et al., arXiv:2504.15764). Classical spins order too low, which partly hides that in the temperature.", "The remaining notes are on the crystal's structure and ground state.", "A partly filled 5f shell has several states in r²SCAN, and a calculation can end in one that is up to 0.1 eV per atom above the lowest, with another gap and another ranking of the magnetic orders.", "r²SCAN puts the filled 5f levels of plutonium too high and the empty ones too low, so the real gap may be much wider than r²SCAN's.", "r²SCAN+rVV10 can choose the wrong magnetic order, or give one to a crystal that really has none."], "caution": "Some of these results are doubtful; see the notes after them.", "structure": {"cell": {"a": 4.17, "b": 17.677, "c": 12.716}, "sites": [["Ba", "4a", 0, 0.1102, 0], ["Ba", "4a", 0, 0.1258, 0.3674], ["Mn", "4a", 0, 0.4456, 0.2468], ["Pu", "4a", 0, 0.2034, 0.6673], ["S", "4a", 0, 0.0503, 0.6534], ["S", "4a", 0, 0.291, 0.0292], ["S", "4a", 0, 0.3121, 0.3082], ["S", "4a", 0, 0.3509, 0.6811], ["S", "4a", 0, 0.4975, 0.9107]], "relaxed_in": "r²SCAN+rVV10", "starting_structure": "a calculated one from the Alexandria database"}, "values": {"neel_temperature_K": null}, "ground_state": {"method": "r²SCAN+rVV10", "program": "dft", "energy_above_hull_meV_per_atom": 12, "magnetic_order": "antiferromagnetic"}, "notes_on_the_results": {"notes": ["Because of the f moments of Pu, none of the figures below is given as a value.", "They are fitted to E = −Σ J e·e over pairs of unit vectors, so a positive J favours parallel spins. There are 8 couplings, out to 7.3 Å, which take in those of longer bonds. Of the couplings, 3 are too small to tell from none, and taken as none. The fit has no separate term for one bond within that reach, at 6.86 Å, so its coupling is either missing or taken in by others. The fit misses the energies by 1.7 meV per spin, where those energies span 120 meV per spin. With only 7 of the couplings it misses by 2.3, so the others may be standing in for something else, and the results are rough. The spins are Mn 4.9 and Pu 4.1 μB, by the orders' net moments. Spin–orbit coupling is left out, and the functional describes the f moments of Pu badly, so what follows may be far from the truth.", "The chief couplings in meV, each with the first atom's number of such neighbours and how their spins lie: Mn–Pu +54.6 (2 at 3.51 Å, half opposed), +5.7 (1 at 6.29 Å, parallel), −1.3 (2 at 7.33 Å, half opposed); Mn–Mn −56.6 (2 at 4.17 Å, opposed), +2.2 (2 at 6.64 Å, opposed).", "All of one atom's couplings add up to: Mn +115, Pu +5.74 meV. In such a sum each counts as positive where it favours this order. In the model, parallel spins lie 1.1 meV per spin above this order, with the structure held.", "Cooled in UppASD, the model ends in a spiral or canted state, 15 meV per spin below this order. That gain is 33.0% of the cooled state's energy. In that state the Mn–Pu pairs at 3.51 Å that are opposed in this order have a mean cosine of +0.48, and the Mn–Pu pairs at 3.51 Å that are parallel in this order have a mean cosine of +0.49.", "In a classical Monte Carlo (UppASD) the cooled state orders at 42 K, against 456 K in mean field. That state isn't the collinear order that was calculated. In one direction its order has next to no stiffness, since its layers or chains are hardly coupled or since couplings cancel, and a lone layer or chain of such spins never quite orders. So the Monte Carlo's figure is only an estimate: the temperature at which the order spreads across the finite sample that was simulated, or across one of its layers. Whether and where the real crystal orders would depend on its anisotropy and on quantum fluctuations, which are left out. The Curie–Weiss temperature is +183 K for these classical spins.", "With the same couplings, quantum spins that all had one S would have mean-field and Curie–Weiss temperatures (S + 1)/S times as large as these classical ones. But the model's moments differ in size, and if the real spins do too, no such factor holds.", "The remaining notes are on the crystal's structure and ground state.", "The ground state's moments on plutonium are the spins alone, without the orbital moments that spin–orbit coupling brings. The real moments on plutonium, and their order, may be quite different, or they may vanish.", "In its magnetic order, a distortion strains the crystal by up to 0.4% and shifts atoms by up to 0.03 Å, which is averaged out in the structure that is given.", "The ground state's band edges weren't searched for again with spin–orbit coupling, so its gap with that may be too wide."]}, "run_times": {"this_property": ["r²SCAN+rVV10 single point, 16 runs (spin-polarised): from 54 s (18 atoms, 81 k-points) to 5.4 min (36 atoms, 24 k-points) on 16 vCPUs, summing to 40 min.", "UppASD, classical Heisenberg Monte Carlo temperature scan with the model's ground state (8 spins and 28 couplings per cell, supercells of some thousands of spins): 30 s on 16 vCPUs (Intel Xeon).", "Together these used 11 vCPU-hours."]}}